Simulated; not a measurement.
{"step": "Mo(NH2)I2* → Mo(NH)I2* + H*", "face": "β-Mo₂N(001)", "about": "Part of a network of reactions for the thermal atomic layer deposition of Mo2N on itself. The slab was cut from the crystal at rev-vdW-DF2's lattice (a = 4.244, c = 7.987 Å), and is 10.3 Å thick, with its lowest 67% of atoms held and Mo and N outermost. In rev-vdW-DF2 it had the lowest surface energy of 12 endings with the film's own formula, of 8 low-index faces that aren't polar, each in its smallest cell. In rev-vdW-DF2's tests of this slab with Cl, CO and an adatom, a finer k-mesh than the energies' moved an energy of adsorption by up to 0.03 eV (1.3%), a wider cell (where the site was the same) by 0.01 eV (0.4%), and more held layers by 0.01 eV (0.6%), where the percentages are of those energies' mean size. In rev-vdW-DF2 3.5% of the bulk crystal's phonon modes are imaginary, down to 125i cm⁻¹, so it may distort, though this slab didn't. By that functional's static energies this ending would take up more N wherever the film is stable, so a lone fragment here binds to a face that would probably be partly covered. Vibrations are taken on a rigid slab, so by the reduced mass the stretch of a bond to one of its N, other than H's, can be a quarter or more too low. The film is taken to be this form of the crystal, though it may grow in another, or be amorphous.", "method": "Plane-wave PAW DFT in our DFT code. rev-vdW-DF2 made the structures and vibrations, from starts that learned potentials proposed, and r²SCAN+rVV10, optB88-vdW and RPBE are single points on those structures. optB88-vdW is close kin to rev-vdW-DF2, so their agreement shows little, and RPBE has no dispersion, so it binds large fragments too weakly. A star marks what is adsorbed. Each fragment is alone in its cell on a clean face, where a film that grows is crowded and rough. Energies are electronic, with no zero-point energy unless they say so. The slab is Mo72N36, with its lowest 72 atoms held, in a cell of 1.08 nm² by 25 Å, with a dipole correction. Its k-mesh is 2×2 shifted for structures and 3×3 shifted for energies, which are extrapolated from a Gaussian smearing of 0.2 eV. Each energy had a search for lower electronic states. rev-vdW-DF2's also tested for a magnet, and the other methods have spin only where it found one. Wavenumbers are with the slab held still, so by the reduced mass the stretch of a bond to one of its atoms is too low, by up to about half where that atom is much the lighter. Reactants and products are each at their lowest found, and apart, from runs that aren't among those timed here. Atoms count as bonded within 1.22 times the sum of their covalent radii plus 0.1 Å, and hollows of different stacking aren't told apart.", "search": "The learned potential PET-MAD began 18 scans and 40 guesses with the bonds half made, and refined the lowest, which it also tried at 24 other places. Another learned potential climbed from 32 copies of the lowest tops. DFT tried 4 of the lowest paths, and a lower one may exist. Moves between sites and conformers are taken to be faster than the step. One calculator jumped between all these structures, which is the likely cause of any warning on its trajectory's energy.", "known_errors": ["Against 15 barriers of small molecules on Ru, Rh, Ir and NiAl, derived from measurements (three are those of functionals that match molecular beams, one of them RPBE), the mean absolute error was 0.41 eV (46% of the mean size) in rev-vdW-DF2, 0.50 (55%) in r²SCAN+rVV10, 0.35 (39%) in optB88-vdW and 0.16 (18%) in RPBE. On average rev-vdW-DF2 put the 7 from the gas 0.56 eV (77%) too low, the 5 splittings on the surface 0.29 eV (31%) too low and the 3 recombinations 0.28 eV (22%) too high. In rev-vdW-DF2, 29 differences between them of over 0.2 eV (0.87 on average) were 58% off, and 86% had the right sign. So rev-vdW-DF2 missed our pass mark (0.2 eV and 25%, with differences under 50% off and 85% right in sign). RPBE met it. Trends between faces are barely tested. No measured case had a halogen, a precursor or a large ligand, or was on Mo or a silicide.", "In all 26 whole reactions that were checked against tabulated enthalpies (of metal halides, carbonyls and RuO₄), all four methods put the way from the gaseous precursor to the film too far uphill, by a mean 1.6 to 1.9 eV a molecule (47% to 57% of the mean size). Their spread doesn't show this error, and how it's shared among the steps is unknown.", "A random 162 steps were searched again on PET-MAD alone, about three times as hard and from another seed. In rev-vdW-DF2 its top was over 0.1 eV lower (about 14% of a typical barrier) in 24, and that much higher in 11. Only 10 of the lower ones were converged saddles that lead to the products, and those were at most 0.5 eV lower.", "As a test of the program alone, VASP made r²SCAN+rVV10 single points on the same structures for 1099 steps of smaller fragments without spin. Its barriers differed from our DFT code's by a mean 0.004 eV (0.6% of their mean size), and by at most 0.03."], "outcome": "The top is a saddle that was converged on DFT's forces, with a negative curvature along its mode. DFT relaxations from its two sides gave the structures before and after it. Those could stop at 0.05 eV/Å, so either may be a shelf and no true minimum.", "top_above_the_reactants_eV": {"rev-vdW-DF2": 1.4, "r²SCAN+rVV10": 1.49, "optB88-vdW": 1.5, "RPBE": 1.64, "range": "0.24 eV, 16% of their mean size (0.10 eV without RPBE)"}, "reaction_energy_eV": {"rev-vdW-DF2": 0.05, "r²SCAN+rVV10": 0.1, "optB88-vdW": 0.06, "RPBE": 0.02, "range": "0.08 eV, of values near zero (0.05 eV without RPBE)", "signs": "too near zero to tell"}, "rates": {"about": "By transition-state theory, at kT/h over the highest in free energy of the top and the two sides, with no tunnelling, diffusion or count of equivalent paths. Where two fragments meet, a constant is per site, and is to be multiplied by both coverages. The adsorbate's atoms vibrate harmonically on a rigid slab, with imaginary modes and those under 50 cm⁻¹ raised to that, which understates the entropy of what is loosely bound.", "°C": [200, 300, 400], "forward": {"rev-vdW-DF2_zero_point_change_to_the_top_eV": -0.23, "rev-vdW-DF2_prefactor_over_the_top_at_300_°C_per_s": "2.8e+13", "log10_rate_constant_per_s": {"rev-vdW-DF2": [1.0, 3.2, 4.8], "r²SCAN+rVV10": [-0.1, 2.4, 4.1], "optB88-vdW": [-0.2, 2.3, 4.0], "RPBE": [-1.7, 1.1, 3.0], "range": [2.7, 2.1, 1.8], "range_without_RPBE": [1.2, 0.9, 0.8]}}, "backward": {"rev-vdW-DF2_zero_point_change_to_the_top_eV": -0.01, "rev-vdW-DF2_prefactor_over_the_top_at_300_°C_per_s": "8.7e+12", "log10_rate_constant_per_s": {"rev-vdW-DF2": [-1.3, 1.2, 3.0], "r²SCAN+rVV10": [-1.8, 0.8, 2.6], "optB88-vdW": [-2.4, 0.3, 2.2], "RPBE": [-4.3, -1.3, 0.9], "range": [3.0, 2.5, 2.1], "range_without_RPBE": [1.1, 0.9, 0.8]}}}, "in_rev-vdW-DF2": {"apart": {"Mo(NH2)I2*": "Mo to 3 Mo and 1 N; I to 2 Mo; I to 1 Mo; N to 1 Mo", "Mo(NH)I2*": "Mo to 3 Mo; I to 2 Mo (×2); N to 1 Mo", "H*": "H to 4 Mo"}, "along_the_path": {"before": {"eV_against_the_top_on_the_structures_mesh": -1.4, "parting_N4–H5_Å": 1.02, "bonded": "Mo to 3 Mo and 1 N; I to 2 Mo; I to 1 Mo; N to 1 Mo"}, "top": {"eV_against_the_top_on_the_structures_mesh": 0.0, "parting_N4–H5_Å": 1.3, "bonded": "Mo to 4 Mo and 1 N; I to 3 Mo; I to 2 Mo; N to 2 Mo; H to 1 Mo"}, "after": {"eV_against_the_top_on_the_structures_mesh": -1.12, "parting_N4–H5_Å": 2.48, "bonded": "Mo to 4 Mo and 1 N; I to 3 Mo; I to 2 Mo; N to 2 Mo; H to 2 Mo"}}, "at_the_top": {"bonds_to_the_slab_Å": {"Mo1–N(s)": [2.0], "Mo1–Mo(s)": [2.43, 2.73, 2.94, 3.25], "I2–Mo(s)": [2.98, 3.05, 3.29], "I3–Mo(s)": [2.94, 3.06], "N4–Mo(s)": [2.15, 2.37], "H5–Mo(s)": [2.01]}, "own_bonds_Å": {"Mo1–I2": 2.9, "Mo1–I3": 3.19, "Mo1–N4": 2.22, "N4–H5": 1.3, "N4–H6": 1.03}, "bader_charge_e": -0.99, "bader_charges_e": {"Mo1": 0.66, "I2": -0.42, "I3": -0.43, "N4": -1.22, "H5": 0.07, "H6": 0.36}, "work_function_eV": {"clean": 4.15, "with_it": 3.89}, "d_band_centre_of_the_bonded_atoms_when_clean_eV": -0.3, "largest_move_of_a_slab_atom_Å": 0.43, "wavenumbers_cm-1": "1115i 39 51 55 74 81 87 109 155 242 284 331 482 536 688 814 1314 3323", "structure_Å": "Mo1 0.00 0.00 1.46; I2 2.81 0.31 2.11; I3 -0.42 -3.08 2.14; N4 -2.21 0.16 1.42; H5 -3.27 0.71 0.89; H6 -2.67 0.00 2.33; Mo(s) -2.07 1.77 -0.31; Mo(s) 1.01 -1.22 -0.38; N(s) -0.56 0.39 -0.42; Mo(s) -2.09 -1.23 -0.21; Mo(s) 1.08 1.88 -0.21; Mo(s) 3.96 1.80 -0.29; Mo(s) 3.95 -1.09 -0.26; Mo(s) -2.00 -4.13 -0.27; Mo(s) 0.92 -4.15 -0.25"}}, "doubts": ["Some of these results are doubtful; see the notes after them."], "notes_on_the_results": {"doubts": ["Mo(NH2)I2* had the program's warning on its electronic state: density in vacuum.", "Mo(NH)I2* had the program's warning on its electronic state: density in vacuum."]}, "run_times": ["a search for a fragment's poses with the learned potential PET-MAD (114 atoms): 541 s on 16 vCPUs (Intel Xeon).", "a search for a step's saddles with the learned potential PET-MAD (114 atoms): 1,066 s on 16 vCPUs (Intel Xeon).", "rev-vdW-DF2 search for a saddle and its ends in our DFT code, with the learned potential PET-MAD choosing the steps, 2 runs (114 atoms): 1,540 to 1,744 s each on 16 vCPUs (AMD EPYC).", "rev-vdW-DF2 relaxation of a slab in our DFT code (108 atoms): 56 s on 16 vCPUs (AMD EPYC).", "rev-vdW-DF2 single point on a slab in our DFT code, with a search for lower electronic states, 3 runs (108 to 114 atoms): 35 to 489 s each on 16 vCPUs (AMD EPYC, Intel Xeon).", "r²SCAN+rVV10 single point on a slab in our DFT code, with a search for lower electronic states, 2 runs (108 to 114 atoms): 246 to 332 s each on 16 vCPUs (AMD EPYC, Intel Xeon).", "optB88-vdW single point on a slab in our DFT code, with a search for lower electronic states, 2 runs (108 to 114 atoms): 121 to 247 s each on 16 vCPUs (Intel Xeon).", "RPBE single point on a slab in our DFT code, with a search for lower electronic states, 2 runs (108 to 114 atoms): 105 to 180 s each on 16 vCPUs (AMD EPYC, Intel Xeon).", "searches for saddles and their ends with a learned potential, and not DFT (114 atoms): 15 s on one shared H100.", "rev-vdW-DF2 force constants of an adsorbate by finite differences in our DFT code (114 atoms): 1,066 s on 16 vCPUs (Intel Xeon)."]}